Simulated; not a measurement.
{"formula": "Cu2MnGeSe4", "space_group": "Pmn2_1", "property": "phonon spectrum", "method": {"name": "harmonic phonons by finite displacements in r²SCAN", "program": "The DFT code for the forces and phonopy 4.13 for the interpolation, with our own scripts for the force constants and sums", "known_error": "In our tests of r²SCAN on magnetic insulators, mostly with a U, the highest optical frequency at Γ, without any longitudinal shift, was typically 1% from the measured one and at worst 35% (17 crystals), and the entropy, which lacks the spins' part, up to 22% too low (4)."}, "notes": ["The force constants are from frozen waves at 8 distinct wavevectors, on a superlattice that is at least 13 Å across.", "Its magnetic state has less symmetry than its space group, as has any distortion that comes with it, which can split modes, and where it makes two kinds of one named point, the softer is listed.", "The sums over the modes are given whether or not the crystal survives to each temperature, and leave out anharmonicity, thermal expansion and the spins' part.", "An instability between the calculated wavevectors could be missed, as could a weak one to a uniform strain.", "The Debye temperature is that of a Debye spectrum with the same mean frequency, and can lie far from the usual one, which rests on the sound waves.", "The dispersion's lines are in the reciprocal axes of the conventional cell, and run from Γ up to the wave that doubles the primitive cell. A point with * is interpolated, which is least sure for the lowest branches, and can make a real mode imaginary. The moments make some equivalent directions unlike. Each line is only one of those, and its indices don't say which. Without the LO–TO splitting, its longitudinal modes may be too low at ζ = 0, and any interpolated point is less sure.", "Wavevectors q are in the reciprocal axes of the conventional cell.", "The remaining notes are on the crystal's structure and ground state.", "r²SCAN can choose the wrong magnetic order, or give one to a crystal that really has none."], "caution": "Some of these results are doubtful; see the notes after them.", "structure": {"cell": {"a": 7.981, "b": 6.835, "c": 6.551}, "sites": [["Cu", "4b", 0.2489, 0.173, 0], ["Mn", "2a", 0, 0.3419, 0.4932], ["Ge", "2a", 0, 0.671, 0.9933], ["Se", "2a", 0, 0.3377, 0.881], ["Se", "2a", 0, 0.6884, 0.3602], ["Se", "4b", 0.241, 0.8423, 0.8661]], "relaxed_in": "r²SCAN", "starting_structure": "a calculated one from the Open Quantum Materials Database"}, "values": {"has_imaginary_modes": false, "highest_frequency_cm-1": 278, "optical_frequencies_at_gamma_cm-1": [43, 48, 54, 56, 64, 65, 69, 69, 74, 79, 87, 90, 90, 96, 127, 130, 134, 147, 151, 154, 158, 165, 170, 172, 180, 184, 186, 188, 190, 190, 198, 199, 201, 204, 207, 215, 216, 224, 225, 252, 254, 256, 259, 261, 266], "frequencies_at_zone_boundary_cm-1": {"q = (0, 1/2, 0)": [38, 39, 45, 45, 48, 52, 53, 60, 64, 65, 74, 79, 85, 85, 85, 94, 94, 99, 138, 140, 141, 151, 153, 160, 171, 171, 178, 180, 185, 185, 186, 186, 192, 192, 198, 201, 202, 207, 215, 217, 223, 225, 254, 255, 258, 258, 263, 278], "q = (0, 0, 1/2)": [38, 38, 42, 42, 55, 55, 58, 58, 60, 60, 71, 71, 79, 79, 86, 86, 111, 111, 142, 142, 149, 149, 151, 151, 177, 177, 179, 179, 188, 188, 189, 189, 193, 193, 198, 198, 202, 202, 215, 215, 225, 225, 255, 255, 264, 264, 265, 265], "q = (1/2, 0, 0)": [39, 39, 40, 40, 60, 60, 69, 69, 71, 71, 79, 79, 86, 86, 87, 87, 99, 99, 132, 132, 146, 146, 151, 151, 164, 164, 177, 177, 186, 186, 190, 190, 192, 192, 204, 204, 209, 209, 217, 217, 223, 223, 254, 254, 260, 260, 265, 265], "q = (0, 1/2, 1/2)": [48, 48, 56, 56, 58, 58, 60, 60, 61, 61, 69, 69, 75, 75, 76, 76, 122, 122, 127, 127, 152, 152, 152, 152, 176, 176, 184, 184, 184, 184, 190, 190, 194, 194, 197, 197, 202, 202, 213, 213, 223, 223, 257, 257, 261, 261, 270, 270], "q = (1/2, 1/2, 0)": [49, 49, 51, 51, 54, 54, 60, 60, 73, 73, 79, 79, 87, 87, 94, 94, 108, 108, 117, 117, 145, 145, 158, 158, 163, 163, 181, 181, 183, 183, 188, 188, 192, 192, 203, 203, 210, 210, 214, 214, 222, 222, 254, 254, 257, 257, 270, 270], "q = (1/2, 0, 1/2)": [50, 50, 56, 56, 58, 58, 61, 61, 62, 63, 76, 76, 83, 83, 90, 90, 115, 115, 126, 126, 144, 144, 152, 152, 171, 171, 182, 182, 188, 188, 191, 191, 193, 193, 198, 198, 209, 209, 214, 214, 223, 223, 256, 256, 260, 260, 266, 266], "q = (1/2, 1/2, 1/2)": [52, 52, 56, 56, 62, 62, 63, 63, 68, 68, 75, 75, 76, 76, 85, 86, 129, 129, 133, 133, 140, 141, 142, 142, 171, 171, 183, 183, 187, 187, 188, 188, 192, 192, 197, 197, 209, 210, 213, 213, 223, 223, 258, 258, 262, 262, 266, 266]}, "dispersion_cm-1": {"(ζ, 0, 0)": {"ζ = 0": [0, 0, 0, 43, 47, 54, 56, 64, 65, 69, 69, 74, 79, 87, 90, 90, 96, 127, 130, 134, 147, 151, 154, 158, 165, 170, 172, 180, 184, 186, 188, 190, 190, 198, 199, 201, 204, 207, 215, 216, 224, 225, 252, 254, 256, 259, 261, 266], "ζ = 1/4*": [20, 20, 44, 51, 52, 58, 58, 63, 66, 69, 71, 76, 81, 88, 89, 90, 95, 114, 127, 143, 144, 148, 150, 156, 163, 169, 174, 179, 185, 188, 189, 189, 191, 193, 203, 204, 206, 209, 214, 216, 223, 224, 254, 256, 257, 259, 261, 266], "ζ = 1/2": [39, 39, 40, 40, 60, 60, 69, 69, 71, 71, 79, 79, 86, 86, 87, 87, 99, 99, 132, 132, 146, 146, 151, 151, 164, 164, 177, 177, 186, 186, 190, 190, 192, 192, 204, 204, 209, 209, 217, 217, 223, 223, 254, 254, 260, 260, 265, 265]}, "(0, ζ, 0)": {"ζ = 0": [0, 0, 0, 43, 47, 54, 56, 64, 65, 69, 69, 74, 79, 87, 90, 90, 96, 127, 130, 134, 147, 151, 154, 158, 165, 170, 172, 180, 184, 186, 188, 190, 190, 198, 199, 201, 204, 207, 215, 216, 224, 225, 252, 254, 256, 259, 261, 266], "ζ = 1/4*": [22, 23, 44, 48, 49, 58, 60, 60, 62, 65, 68, 75, 76, 80, 88, 93, 95, 119, 135, 136, 143, 153, 153, 159, 167, 173, 173, 181, 183, 186, 188, 188, 190, 195, 198, 201, 203, 207, 215, 217, 224, 225, 253, 254, 257, 259, 261, 273], "ζ = 1/2": [38, 39, 45, 45, 48, 52, 53, 60, 64, 65, 74, 79, 85, 85, 85, 94, 94, 99, 138, 140, 141, 151, 153, 160, 171, 171, 178, 180, 185, 185, 186, 186, 192, 192, 198, 201, 202, 207, 215, 217, 223, 225, 254, 255, 258, 258, 263, 278]}, "(0, 0, ζ)": {"ζ = 0": [0, 0, 0, 43, 47, 54, 56, 64, 65, 69, 69, 74, 79, 87, 90, 90, 96, 127, 130, 134, 147, 151, 154, 158, 165, 170, 172, 180, 184, 186, 188, 190, 190, 198, 199, 201, 204, 207, 215, 216, 224, 225, 252, 254, 256, 259, 261, 266], "ζ = 1/4*": [23, 24, 44, 50, 51, 56, 58, 59, 62, 65, 67, 70, 79, 83, 84, 88, 89, 133, 138, 140, 143, 145, 153, 156, 170, 174, 175, 180, 186, 186, 188, 190, 193, 195, 198, 201, 203, 204, 216, 216, 224, 225, 253, 256, 258, 261, 264, 266], "ζ = 1/2": [38, 38, 42, 42, 55, 55, 58, 58, 60, 60, 71, 71, 79, 79, 86, 86, 111, 111, 142, 142, 149, 149, 151, 151, 177, 177, 179, 179, 188, 188, 189, 189, 193, 193, 198, 198, 202, 202, 215, 215, 225, 225, 255, 255, 264, 264, 265, 265]}}, "density_of_states": {"bin_width_cm-1": 20, "percent_of_modes": [0, 2, 12, 13, 8, 2, 5, 9, 6, 17, 10, 4, 6, 6]}, "mean_frequency_cm-1": 150, "mean_frequency_by_element_cm-1": {"Cu": 119, "Mn": 155, "Ge": 191, "Se": 154}, "debye_temperature_of_the_mean_frequency_K": 288, "widest_gap_cm-1": 27, "branch_groups": [{"branches": 42, "range_cm-1": [0, 225], "kinetic_energy_percent": {"Se": 51, "Cu": 29, "Mn": 14}}, {"branches": 6, "range_cm-1": [252, 278], "kinetic_energy_percent": {"Ge": 58, "Se": 40}}], "zero_point_energy_meV_per_atom": 27.9, "vibrational_free_energy_meV_per_atom": {"50 K": 27, "100 K": 22, "200 K": 0, "298 K": -34, "600 K": -180, "1000 K": -433}, "vibrational_entropy_J_per_K_mol_atoms": {"50 K": 5.3, "100 K": 14.2, "200 K": 28.0, "298 K": 37.2, "600 K": 54.2, "1000 K": 66.8}, "isochoric_heat_capacity_J_per_K_mol_atoms": {"50 K": 8.8, "100 K": 16.9, "200 K": 22.3, "298 K": 23.7, "600 K": 24.6, "1000 K": 24.8}, "isochoric_specific_heat_at_298_K_J_per_g_K": 0.332, "mean_on_site_force_constant_N_per_m": {"Cu": 64, "Mn": 93, "Ge": 188, "Se": 132}, "rms_displacement_along_one_axis_at_298_K_Å": {"Cu": 0.135, "Mn": 0.123, "Ge": 0.098, "Se": 0.106}, "rms_displacement_along_one_axis_at_0_K_Å": {"Cu": 0.054, "Mn": 0.052, "Ge": 0.042, "Se": 0.044}, "rms_displacement_by_axis_at_298_K_Å": {"Cu": {"a": 0.135, "b": 0.139, "c": 0.13}, "Mn": {"a": 0.12, "b": 0.129, "c": 0.121}, "Ge": {"a": 0.099, "b": 0.098, "c": 0.095}, "Se": {"a": 0.107, "b": 0.107, "c": 0.102}}}, "ground_state": {"method": "r²SCAN", "program": "dft", "energy_above_hull_meV_per_atom": 12, "magnetic_order": "antiferromagnetic"}, "notes_on_the_results": {"notes": ["No Born charges could be had, so the LO–TO splitting is left out near Γ, and the top of each band of modes may be too low. So may the highest frequency, and any gap between the bands may be too wide or not be real.", "The zone's boundary is listed only where a wave doubles the cell. The softest mode there has 50% of its kinetic energy on Se and 40% on Cu, and moves the atoms mostly along a. Cu moves furthest.", "The forces are those of its calculated antiferromagnetic order at 0 K.", "The remaining notes are on the crystal's structure and ground state.", "Without a U, the gap in r²SCAN of a compound with moments on an open d shell can be several times too narrow."]}, "run_times": {"this_property": ["r²SCAN single point, 217 runs (spin-polarised): from 63 s (32 atoms, 96 k-points) to 6.2 min (64 atoms, 48 k-points) on 16 vCPUs (AMD EPYC), summing to 14 h.", "PBEsol+U single point, 2 runs (32 atoms, 16 k-points, spin-polarised): 59 to 60 s each on 4 vCPUs (AMD EPYC).", "PBEsol+U single point, 2 runs (32 atoms, spin-polarised): 99 s (64 k-points) and 3.0 min (54 k-points) on 16 vCPUs.", "PBEsol+U search for the lowest filling of the orbitals (32 atoms, 9 k-points, spin-polarised, light settings): 68 s on 4 vCPUs (AMD EPYC).", "PBEsol+U relaxation (32 atoms, 32 k-points, spin-polarised, 5 steps): 63 s on 16 vCPUs (AMD EPYC).", "PBEsol+U single point with band energies, 4 runs (32 atoms, 54 k-points, spin-polarised): from 44 s (bands at 1 k-point) to 2.6 min (bands at 88 k-points) on 16 vCPUs (AMD EPYC), summing to 5.5 min.", "phonopy, phonon spectrum and thermal properties from given force constants (16 atoms): 2 s on 4 vCPUs (AMD EPYC).", "phonopy, phonon density of states from given force constants (16 atoms): 1 s on 4 vCPUs (AMD EPYC).", "phonopy, phonon dispersion from given force constants (16 atoms): 1 s on 4 vCPUs (AMD EPYC).", "Together these used 229 vCPU-hours."]}}